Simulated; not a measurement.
{"formula": "Cs2MgH4", "space_group": "I4/mmm", "property": "orbital make-up of the electronic states", "method": {"name": "r²SCAN, with Löwdin's projections of the states", "program": "our DFT code", "known_error": "In our tests on 61 crystals, our DFT code and VASP agreed within 0.05 eV on a centre and 1 point on a share nine times in ten, but another choice of orbitals often changes a share by 10 to 60% of itself, and typically moves a centre by 0.1 eV, or by 0.3 for an early metal's d and 0.7 for a metal's p."}, "notes": ["Our DFT code projects the states on free atoms' orbitals, made orthogonal by Löwdin's method, and our own script averages over energy, so counts and shares are approximate.", "A shell's centre is the mean energy of the middle 80% of its filled states, over all its element's atoms, and its marks are the means around their 10% and 90% points. Its count includes its share of the bonds, so a formally empty shell has one too.", "Energies are from the valence-band top, and states are counted down to −12 eV, or −17 for Cs 5p. A shell may have gaps between its marks, so its centre is a mean and needn't be a level. Weight in a distant band can pull a mark far out, and the centre too.", "The shares of the highest filled and the lowest empty state are means over any states that are degenerate with them. Those within 0.3 eV can differ, since a flatter band nearby can outweigh that state.", "The empty d shell of Cs isn't projected on, so the other atoms' shares take in part of that weight.", "These states are calculated without spin–orbit coupling, which would split Cs 5p.", "The remaining notes are on the crystal's structure and ground state.", "The measured crystal that matches it was made under high pressure, and may be only metastable at normal pressure.", "The gap in r²SCAN is typically 20 to 30% too narrow, by our tests."], "caution": "Some of these results are doubtful; see the notes after them.", "values": {"filled_shells": {"Cs 5p": {"electrons_per_atom": 6.0, "centre_eV": -7.94, "lower_mark_eV": -8.4, "upper_mark_eV": -7.4}, "H 1s": {"electrons_per_atom": 1.7, "centre_eV": -1.2, "lower_mark_eV": -3.2, "upper_mark_eV": -0.3}}, "shares_within_0.3_eV_of_the_valence_band_top_percent": {"H 1s": 91, "the rest": 9}, "shares_within_0.3_eV_of_the_conduction_band_bottom_percent": {"H 1s": 2, "the rest": 98}, "shares_of_the_highest_filled_state_percent": {"H 1s": 92, "the rest": 8}, "shares_of_the_lowest_empty_state_percent": {"the rest": 100}}, "structure": {"cell": {"a": 4.291, "c": 14.844}, "sites": [["Cs", "4e", 0, 0, 0.3535], ["Mg", "2a", 0, 0, 0], ["H", "4c", 0, 0.5, 0], ["H", "4e", 0, 0, 0.1305]], "relaxed_in": "r²SCAN", "starting_structure": "a measured one, of the deuterated compound, from the Crystallography Open Database"}, "ground_state": {"method": "r²SCAN", "program": "our DFT code", "energy_above_hull_meV_per_atom": 6, "magnetic_order": "none"}, "notes_on_the_results": {"notes": ["The highest energy at which Cs 5p holds most of the states is −7.50 eV, and the next band begins 3.65 eV above that.", "The rest of the states lies in shells that aren't named, such as most elements' outer s, or in no orbital, as between the atoms. At the conduction-band bottom it is so large that the named shells are a poor description. Most metals' empty p shells aren't projected on, so their neighbours' counts and shares take in part of that weight."]}, "run_times": {"this_property": ["Our DFT code, r²SCAN single point with density of states (7 atoms, 6×6×6 k-mesh, 14×14×14 k-mesh for the density of states): 7 s on 16 vCPUs (AMD EPYC)."]}}